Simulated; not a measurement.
{"formula": "HgCd2Se2S", "space_group": "Cmc2_1", "property": "Raman spectrum", "method": {"name": "harmonic modes at Γ, from force constants by displacements in r²SCAN+rVV10, and Born charges and Raman tensors by perturbation theory in r²SCAN, with Placzek's formula for a powder's areas at 532 nm and 300 K, off resonance", "program": "The DFT code, with our own scripts for the modes, their symmetries and their areas", "known_error": "In our tests on 40 insulators, half of 110 measured Raman lines were met within 1.4%, and nine in ten within 7%."}, "notes": ["Strongest means of largest area. Widths aren't calculated, and a narrow line may stand taller.", "Only a few kinds of bond are examined in naming a mode's motion, so it may also stretch others.", "The values leave out spin–orbit coupling.", "The remaining notes are on the crystal's structure and ground state.", "Without spin–orbit coupling, a narrow gap in r²SCAN+rVV10 of a compound of Sb, Te, Hg or Tl can be too wide as well as too narrow."], "caution": "Some of these results are doubtful; see the notes after them.", "structure": {"cell": {"a": 12.792, "b": 7.381, "c": 6.971}, "sites": [["Hg", "4a", 0, 0.1589, 0], ["Cd", "8b", 0.162, 0.328, 0.4823], ["Se", "8b", 0.166, 0.3331, 0.8616], ["S", "4a", 0, 0.1644, 0.3664]], "relaxed_in": "r²SCAN+rVV10", "starting_structure": "a calculated one from the Alexandria database"}, "values": {"lines_allowed_by_symmetry": 33, "strongest_line_cm-1": null, "strongest_line_percent_of_area": null, "strongest_line_efficiency_1e-9_per_cm_per_sr": null, "total_efficiency_1e-9_per_cm_per_sr": null, "lines": [{"frequency_cm-1": 25, "symmetry": "A2", "area_percent_of_strongest": null, "kinetic_energy_and_motion": "Hg 57%, Cd 22%, Se 19%"}, {"frequency_cm-1": 25, "symmetry": "A1", "area_percent_of_strongest": null, "kinetic_energy_and_motion": "Hg 60%, Cd 23%"}, {"frequency_cm-1": 37, "symmetry": "B2", "area_percent_of_strongest": null, "kinetic_energy_and_motion": "Hg 67%, Cd 20%"}, {"frequency_cm-1": 38, "symmetry": "A1", "area_percent_of_strongest": null, "kinetic_energy_and_motion": "Hg 52%, Cd 31%, Se 15%"}, {"frequency_cm-1": 43, "symmetry": "B1", "area_percent_of_strongest": null, "kinetic_energy_and_motion": "Cd 45%, Hg 42%"}, {"frequency_cm-1": 47, "symmetry": "A2", "area_percent_of_strongest": null, "kinetic_energy_and_motion": "Cd 62%, Se 21%"}, {"frequency_cm-1": 48, "symmetry": "A1", "area_percent_of_strongest": null, "kinetic_energy_and_motion": "Cd 59%, Se 21%, Hg 20%"}, {"frequency_cm-1": 49, "symmetry": "B2", "area_percent_of_strongest": null, "kinetic_energy_and_motion": "Cd 43%, Hg 39%"}, {"frequency_cm-1": 52, "symmetry": "B1", "area_percent_of_strongest": null, "kinetic_energy_and_motion": "Cd 75%, Se 25%"}, {"frequency_cm-1": 55, "symmetry": "A2", "area_percent_of_strongest": null, "kinetic_energy_and_motion": "Cd 77%, Se 16%"}, {"frequency_cm-1": 106, "symmetry": "B2", "area_percent_of_strongest": null, "kinetic_energy_and_motion": "Cd 47%, Hg 38%"}, {"frequency_cm-1": 110, "symmetry": "A2", "area_percent_of_strongest": null, "kinetic_energy_and_motion": "Cd 70%, Hg 19%"}, {"frequency_cm-1": 110, "symmetry": "B1", "area_percent_of_strongest": null, "kinetic_energy_and_motion": "Cd 72%, Hg 18%"}, {"frequency_cm-1": 116, "symmetry": "A1", "area_percent_of_strongest": null, "kinetic_energy_and_motion": "Cd 73%, Hg 22%"}, {"frequency_cm-1": 116, "symmetry": "B2", "area_percent_of_strongest": null, "kinetic_energy_and_motion": "Cd 73%"}, {"frequency_cm-1": 159, "symmetry": "A2", "area_percent_of_strongest": null, "kinetic_energy_and_motion": "Se 80%"}, {"frequency_cm-1": 159, "symmetry": "A1", "area_percent_of_strongest": null, "kinetic_energy_and_motion": "Se 74%, Cd 20%"}, {"frequency_cm-1": 159, "symmetry": "B1", "area_percent_of_strongest": null, "kinetic_energy_and_motion": "Se 67%, Cd 26%"}, {"frequency_cm-1": 165, "symmetry": "B2", "area_percent_of_strongest": null, "kinetic_energy_and_motion": "Se 62%, Cd 33%"}, {"frequency_cm-1": 170, "symmetry": "A1", "area_percent_of_strongest": null, "kinetic_energy_and_motion": "Se 65%, Cd 29%"}, {"frequency_cm-1": 173, "symmetry": "B1", "area_percent_of_strongest": null, "kinetic_energy_and_motion": "Se 85%"}, {"frequency_cm-1": 176, "symmetry": "A2", "area_percent_of_strongest": null, "kinetic_energy_and_motion": "Se 78%, Cd 21%"}, {"frequency_cm-1": 181, "symmetry": "B2", "area_percent_of_strongest": null, "kinetic_energy_and_motion": "Se 76%, Cd 21%"}, {"frequency_cm-1": 185, "symmetry": "A2", "area_percent_of_strongest": null, "kinetic_energy_and_motion": "Se 75%, Cd 25%"}, {"frequency_cm-1": 186, "symmetry": "B2", "area_percent_of_strongest": null, "kinetic_energy_and_motion": "Se 78%, Cd 20%"}, {"frequency_cm-1": 187, "symmetry": "A1", "area_percent_of_strongest": null, "kinetic_energy_and_motion": "Se 76%, Cd 21%"}, {"frequency_cm-1": 188, "symmetry": "B1", "area_percent_of_strongest": null, "kinetic_energy_and_motion": "Se 77%, Cd 23%"}, {"frequency_cm-1": 239, "symmetry": "A1", "area_percent_of_strongest": null, "kinetic_energy_and_motion": "S 87%; stretches Hg–S"}, {"frequency_cm-1": 246, "symmetry": "B2", "area_percent_of_strongest": null, "kinetic_energy_and_motion": "S 89%; stretches Hg–S"}, {"frequency_cm-1": 267, "symmetry": "A1", "area_percent_of_strongest": null, "kinetic_energy_and_motion": "S 90%; stretches Hg–S and Cd–S"}, {"frequency_cm-1": 270, "symmetry": "A2", "area_percent_of_strongest": null, "kinetic_energy_and_motion": "S 88%; stretches Cd–S"}, {"frequency_cm-1": 271, "symmetry": "B2", "area_percent_of_strongest": null, "kinetic_energy_and_motion": "S 94%; stretches Hg–S"}, {"frequency_cm-1": 276, "symmetry": "B1", "area_percent_of_strongest": null, "kinetic_energy_and_motion": "S 86%; stretches Cd–S"}], "optical_modes_by_where_symmetry_allows_them": {"Raman": "8A2", "Raman and infrared": "9A1 + 7B1 + 9B2"}, "mean_electronic_permittivity": 7.28}, "ground_state": {"method": "r²SCAN+rVV10", "program": "dft", "energy_above_hull_meV_per_atom": 29, "magnetic_order": "none"}, "notes_on_the_results": {"notes": ["In r²SCAN+rVV10 the least direct gap is only 0.66 eV, under our limit of 0.7 eV, below which a response of third order depends strongly on the gap, and may not be converged. So the lines' areas are unsettled, and nothing that rests on them counts as a value.", "Its lines under 50 cm⁻¹ aren't counted among the strongest, in the shares or in the efficiencies. They lie close to the laser's own line, and their areas go nearly as the inverse square of an unsure frequency. As calculated, and in percent of the strongest line above 50 cm⁻¹, those areas are 254 at 25, 211 at 25, 66 at 37, 300 at 38, 149 at 43, 168 at 47, 46 at 48 and 16 at 49 cm⁻¹.", "By the unsettled areas, the line of largest area above 50 cm⁻¹, at 159 cm⁻¹ and of symmetry A1, has an efficiency of 151 × 10⁻⁹ per cm and steradian, and 17% of the area of all the transverse lines above 50 cm⁻¹. Together, they have 878 × 10⁻⁹ per cm and steradian.", "The line at 239 cm⁻¹ is 70% as strong as the strongest, so the calculation's error could make them change places.", "A spectrum might not resolve the strongest and the lines at 159.3 and 159.3 cm⁻¹. As one line, they would have an efficiency of 226 × 10⁻⁹ per cm and steradian, but only vibrations that symmetry makes equal count as one line here.", "In the vibration at 159 cm⁻¹, with the largest move of an atom taken as 0.1 Å, the first-order changes of length include +0.03 Å for Cd–S (2.53 Å long), −0.04 to 0.00 Å for Hg–S (2.55 to 2.56 Å long), −0.11 to +0.03 Å for Cd–Se (2.64 Å long) and +0.10 Å for Hg–Se (2.66 Å long).", "With a least direct gap of only 0.66 eV in r²SCAN+rVV10, the Raman strengths are rough, and in our test a gap of 1.2 eV gave ZnO the wrong strongest line. They grow fast as a gap narrows, so any error in the gap shows in them, and a laser of 2.33 eV that is near the real gap, or above it, gives other strengths, by resonance.", "Polar modes are given at their transverse frequencies, with only the Raman area that is scattered within about 15 cm⁻¹ of those. Their longitudinal and oblique waves scatter at other frequencies, up to 290 cm⁻¹, and are left out of the lines, the total and the shares.", "A separate calculation of its harmonic spectrum, by frozen waves, found no imaginary mode at its own wavevectors."]}, "run_times": {"this_property": ["r²SCAN+rVV10 finite-difference Γ-point phonons with their ground state (12 atoms, 120 k-points): 6.3 min on 16 vCPUs (AMD EPYC).", "r²SCAN DFPT permittivity and Born charges with their ground state (12 atoms, 120 k-points, further k-points of its own for the field's response): 2.1 min on 16 vCPUs (AMD EPYC).", "r²SCAN DFPT Raman tensors and χ⁽²⁾ with their ground state (12 atoms, 36 k-points, 6×6×6 k-mesh for the density and further k-points of its own for the field's response): 26 min on 16 vCPUs (Intel Xeon).", "Together these used 9.2 vCPU-hours."]}}